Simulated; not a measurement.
{"formula": "WMo2Se2S4", "space_group": "P3m1", "property": "point defect", "of": {"defect": "Se vacancy", "site": ["Se", "1a", 0, 0, 0.5864]}, "method": {"name": "HSE06 supercell at one k-point, with the atoms held where r²SCAN+rVV10 left them after a search in PBEsol, and corrected for its size", "program": "VASP 6.6.1, with our DFT code for the band gap and the permittivities, and pydefect 0.10.1 for the correction", "known_error": "Seven anion vacancies' levels were 0.5 eV from measured ones on average."}, "notes": ["Charges from +2 to −2 were calculated, in a supercell of 81 atoms whose images lie 9.6 Å apart. There, at one mean-value k-point, away from Γ, VASP relaxed ten defect structures with PBEsol, and then, with r²SCAN+rVV10, the best at each charge that the defect held. A relaxation stops, often at its first step in the second functional, once it is predicted to gain under 4 meV more in the first or 8 meV in the second, and that gain is counted. One that runs out of steps may have up to 50 meV left. The size correction (after Kumagai and Oba) uses a static permittivity taken as 5.2 to 14.5 by axis. In our DFT code's perturbation theory with r²SCAN a polar vibration is too near zero in frequency to fix the permittivity, and that vibration is taken as real and very soft. Of two sites it is on the one that is lowest at a charge of +2, by 0.01 eV in PBEsol. Its other charges were started only there, and on another site its levels may differ."], "caution": "Some of these results are doubtful; see the notes after them.", "values": {"stable_charges": null, "transition_levels": null}, "structure": {"cell": {"a": 3.212, "c": 19.619}, "sites": [["W", "1a", 0, 0, 0], ["Mo", "1a", 0, 0, 0.3461], ["Mo", "1b", "1/3", "2/3", 0.6725], ["Se", "1a", 0, 0, 0.5864], ["Se", "1a", 0, 0, 0.7587], ["S", "1b", "1/3", "2/3", 0.0789], ["S", "1b", "1/3", "2/3", 0.2674], ["S", "1b", "1/3", "2/3", 0.4248], ["S", "1b", "1/3", "2/3", 0.921]], "relaxed_in": "r²SCAN+rVV10", "starting_structure": "a calculated one from the Alexandria database"}, "ground_state": {"method": "r²SCAN+rVV10", "program": "our DFT code", "energy_above_hull_meV_per_atom": 20, "magnetic_order": "none"}, "notes_on_the_results": {"notes": ["VASP then ran HSE06 on three of the defect's structures and on the perfect cell, with the atoms held. Those are the states that were stable in r²SCAN or might become so, and the hybrid hasn't tested any other charge. The valence-band top is the perfect cell's highest level, moved by r²SCAN's step from its k-point to the true top, and the gap of 1.1 eV is HSE06's by our DFT code. These values leave out spin–orbit coupling, which narrows the ground state's gap by 0.02 eV.", "Its levels in HSE06 aren't settled, since not every run finished soundly.", "Counting from the valence-band top, the study from r²SCAN+rVV10's energies, in the same gap, has no level in the gap.", "These further numbers aren't settled. By HSE06's own states, at 0 and −1, the charge is 0 throughout the gap.", "The remaining notes are on the crystal's structure and ground state.", "At its size, the gap in r²SCAN+rVV10 is typically 20 to 40% too narrow, by our tests, and can be under half the real one."]}, "run_times": {"this_property": ["Our DFT code, r²SCAN single point, 2 runs (9 atoms): 10 s (98 k-points) and 17 s (288 k-points) on 4 vCPUs (AMD EPYC).", "Our DFT code, r²SCAN single point with band energies (9 atoms, 200 k-points, bands at 122 k-points): 13 s on 16 vCPUs (AMD EPYC).", "Our DFT code, r²SCAN single point with band energies, 2 runs (9 atoms, 200 k-points): 15 s (bands at 9 k-points) and 26 s (bands at 50 k-points) on 4 vCPUs (AMD EPYC).", "Our DFT code, HSE06 single point with band energies (9 atoms, 144 k-points, bands at 4 k-points): 2.1 min on 16 vCPUs (AMD EPYC).", "Our DFT code, HSE06 single point (9 atoms, 144 k-points): 59 s on 16 vCPUs (Intel Xeon).", "Our DFT code, r²SCAN single point with band energies (9 atoms, 144 k-points, bands at 4 k-points): 9 s on 4 vCPUs (AMD EPYC).", "Our DFT code, r²SCAN DFPT Γ-point phonons, permittivity and Born charges with their ground state (9 atoms, 200 k-points, further k-points of its own for the field's response): 36 s on 16 vCPUs (AMD EPYC).", "pydefect, finite-size charge corrections, 11 runs: 2 to 3 s each on 4 vCPUs, summing to 25 s.", "Its runs, timed or not, include those on the perfect crystal, and the semilocal search for the defect's structures."]}}